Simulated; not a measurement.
{"formula": "ZnNiGe2O6", "space_group": "C2/c", "property": "band gap", "method": {"name": "HSE06, without phonons or spin–orbit coupling", "program": "dft", "known_error": "In our tests on 44 magnetic insulators of 3d metals, HSE06 missed the measured gap, mostly an edge of absorption, by 0.7 eV on average, and was usually too wide."}, "notes": ["Whether the gap is direct is judged in the zone of the magnetic cell, which is twice as large as the crystal's primitive cell and folds its bands.", "Excitations within a partly filled d shell can absorb light far below this gap.", "The remaining notes are on the crystal's structure and ground state.", "r²SCAN+U can choose the wrong magnetic order, or give one to a crystal that really has none."], "values": {"band_gap_eV": 3.69, "gap_type": "indirect, but nearly direct", "least_direct_gap_eV": 3.71, "sizes_of_the_largest_moments_within_atomic_spheres_μB": {"Ni": 1.73}}, "structure": {"cell": {"a": 9.676, "b": 8.964, "c": 5.169, "beta": 102.2}, "sites": [["Zn", "4e", 0, 0.2343, 0.25], ["Ni", "4e", 0, 0.5912, 0.25], ["Ge", "8f", 0.1994, 0.0938, 0.7846], ["O", "8f", 0.1159, 0.4119, 0.1317], ["O", "8f", 0.1172, 0.2458, 0.6161], ["O", "8f", 0.1396, 0.0678, 0.0873]], "relaxed_in": "r²SCAN+U (U = 2.4 eV on Ni)", "starting_structure": "a calculated one from the Materials Project"}, "ground_state": {"method": "r²SCAN+U", "program": "dft", "energy_above_hull_meV_per_atom": 46, "band_gap_eV": 2.59, "magnetic_order": "antiferromagnetic"}, "run_times": {"this_property": ["HSE06 single point with band energies (40 atoms, 20 k-points, bands at 7 k-points, spin-polarised): 58 s on 32 vCPUs (AMD EPYC)."]}}